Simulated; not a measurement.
{"formula": "CaRuSb", "space_group": "P4/nmm", "property": "relaxed structure and formation energy", "method": {"name": "r²SCAN", "program": "dft", "known_error": "On compounds other than oxides and halides in our tests, it missed measured formation enthalpies by 0.06 eV per atom and volumes by 1.6% on average. Its competing phases and elements may have used any of our builds. Put on one zero, their energies agreed within 0.13 meV per atom in nine of ten, but about one magnetic run in fifty ended in another state."}, "notes": ["A learned potential took the relaxation's first steps, and DFT finished it. No distortion of lower symmetry was looked for, except any that an order of spins or orbitals brings, so the crystal may be unstable against one.", "The values with spin–orbit coupling rest on a further run, with no atom moved. All the others leave it out.", "The hull is built from a list of measured and predicted phases of these elements, in the same method. Most of those were relaxed by a learned potential and then loosely by DFT, which in a few left the potential's cell as it was.", "In our tests the cohesive energies of 22 transition metals missed by 0.4 eV per atom on average, and a compound carries its elements' errors in proportion.", "The states at the Fermi level are averaged over about 0.1 eV.", "The formation energy is relative to fcc Ca, hcp Ru and rhombohedral Sb.", "Our list of phases has no other structure of this formula, so none was compared."], "structure": {"origin_choice": 2, "cell": {"a": 4.461, "c": 6.915}, "sites": [["Ca", "2c", 0.25, 0.25, 0.3071], ["Ru", "2a", 0.75, 0.25, 0], ["Sb", "2c", 0.25, 0.25, 0.7929]], "relaxed_in": "r²SCAN", "before_relaxation": {"source": "a calculated one from the Alexandria database", "space_group": "P4/nmm", "origin_choice": 2, "cell": {"a": 4.482, "c": 6.944}, "sites": [["Ca", "2c", 0.25, 0.25, 0.3087], ["Ru", "2a", 0.75, 0.25, 0], ["Sb", "2c", 0.25, 0.25, 0.7912]]}}, "values": {"formation_energy_eV_per_atom": -0.629, "energy_above_hull_meV_per_atom": 113, "cohesive_energy_eV_per_atom": 4.27, "band_gap_eV": 0.0, "states_at_fermi_level_per_eV_per_atom": 0.64, "unenhanced_sommerfeld_coefficient_mJ_per_K2_per_mol_of_atoms": 1.5, "density_g_per_cm3": 6.34, "volume_Å3_per_atom": 22.94, "magnetic_order": "none", "formation_energy_with_spin_orbit_eV_per_atom": -0.625, "band_gap_with_spin_orbit_eV": 0.0, "states_at_fermi_level_with_spin_orbit_per_eV_per_atom": 0.64, "dimensions_of_bonding": 3, "is_polar": false, "nearest_neighbours_Å": {"Ru–Sb": 2.65, "Ca–Ru": 3.08}, "neighbours": {"Ca": "4 Ru at 3.08 Å and 5 Sb (4 at 3.23 and 1 at 3.36 Å) [1 more Sb at 3.56 Å]", "Ru": "4 Sb at 2.65 Å, 4 Ca at 3.08 Å and 4 Ru at 3.15 Å", "Sb": "4 Ru at 2.65 Å and 5 Ca (4 at 3.23 and 1 at 3.36 Å) [1 more Ca at 3.56 Å]"}, "lowest_mixture_of_other_formulas": [{"formula": "Ca5Sb4", "space_group": "Cmce", "share_of_atoms": 0.6, "formation_energy_eV_per_atom": -1.189, "structure_is_by_analogy": true}, {"formula": "Ru", "share_of_atoms": 0.3}, {"formula": "RuSb2", "space_group": "Pnnm", "share_of_atoms": 0.1, "formation_energy_eV_per_atom": -0.286, "structure_is_from": "the Materials Project"}], "energy_above_that_mixture_meV_per_atom": 113}, "notes_on_the_results": {"notes": ["No lower state came from starting with parallel or opposed spins."]}, "run_times": {"relaxation_and_ground_state": ["The learned potential PET-MAD, first guess at the structure, which DFT may not use (6 atoms): 18 s on 4 vCPUs (AMD EPYC).", "r²SCAN single point, 11 runs: from 7 s (6 atoms, 64 k-points, spin-polarised) to 25 s (12 atoms, 128 k-points, spin-polarised, light settings) on 4 vCPUs, summing to 2.7 min.", "r²SCAN relaxation (6 atoms, 294 k-points, 5 steps): 13 s on 4 vCPUs (Intel Xeon).", "r²SCAN single point with band energies (6 atoms, 384 k-points, bands at 165 k-points): 14 s on 4 vCPUs (AMD EPYC).", "r²SCAN single point with density of states (6 atoms, 245 k-points, 1,960-point k-mesh for the density of states): 10 s on 4 vCPUs (AMD EPYC).", "r²SCAN+SOC single point with density of states (6 atoms, 245 k-points, 1,960-point k-mesh for the density of states): 18 s on 16 vCPUs (AMD EPYC).", "Together these used 19 vCPU-minutes."]}}